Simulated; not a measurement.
{"formula": "W2CoB2", "space_group": "Immm", "property": "surface energy and work function", "of": {"face": "(1 1 2)", "termination": "B, with W at 0.23 Å beneath it as cut"}, "method": {"name": "r²SCAN on a slab", "program": "dft", "known_error": "In our r²SCAN tests, work functions were 0.2 eV too low on average and up to 0.7 (37 faces of 16 crystals), and five elements' mean surface energies within 21% of measurement; compounds' are untested."}, "notes": ["The slab has no spin, so any moment that Co would take up at the face is left out.", "The surface stress is rough: in our test on one face of a metal, it went from 0.8 to 1.9 N/m with the mesh and the thickness.", "The cut breaks 24.7 W–B (2.33 to 2.50 Å), 20.6 W–W (2.84 to 3.17 Å), 16.5 W–Co (2.64 to 2.68 Å) and 8.2 Co–B (2.07 Å) bonds per nm², for the two new faces together.", "The slab is bare and stoichiometric. A learned potential (PET-OMat) chose its cut and starting positions, from which r²SCAN relaxed it. A reconstruction may have been missed, and no other thickness was tried.", "The values leave out spin–orbit coupling."], "values": {"surface_energy_J_per_m2": 3.28, "work_function_eV": 4.97, "tensile_surface_stress_averaged_over_directions_N_per_m": 4.9, "outer_atoms_move_out_from_slab_middle_A": {"B": -0.06}}, "structure": {"cell": {"a": 3.167, "b": 4.54, "c": 7.067}, "sites": [["W", "4i", 0, 0, 0.2988], ["Co", "2b", 0, 0.5, 0.5], ["B", "4g", 0, 0.2931, 0]], "relaxed_in": "r²SCAN", "starting_structure": "a measured one from the Crystallography Open Database", "slab": {"atoms": 30, "thickness_A": 12.6, "surface_cell": {"a": 4.49, "b": 5.54, "gamma": 102.3}}}, "ground_state": {"method": "r²SCAN", "program": "dft", "energy_above_hull_meV_per_atom": 0, "magnetic_order": "none"}, "run_times": {"this_property": ["The learned potential PET-OMat, first guess at the structure, which DFT may not use (5 atoms): 7 s on 4 vCPUs (Intel Xeon).", "The learned potential PET-OMat, screening and relaxations of candidate slabs, 3 runs (at most 112 atoms): from 38 s (1 face) to 2.0 min (12 faces) on 16 vCPUs (AMD EPYC), summing to 3.3 min.", "r²SCAN relaxation in a fixed cell, 5 runs (cell with vacuum): from 22 s (20 atoms, 96 k-points, 5 steps) to 54 s (20 atoms, 144 k-points, 6 steps) on 16 vCPUs (AMD EPYC), summing to 3.4 min.", "r²SCAN single point, 8 runs: from 20 s (5 atoms, 5,508 k-points) to 56 s (40 atoms, 117 k-points, cell with vacuum) on 16 vCPUs (AMD EPYC), summing to 5.3 min.", "r²SCAN single point, 2 runs (5 atoms): 41 s (4,030 k-points) and 41 s (4,104 k-points) on 4 vCPUs (AMD EPYC).", "Together these used 3.3 vCPU-hours.", "These runs were for 5 cuts of its faces together."]}}